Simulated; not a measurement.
{"formula": "Y5Ir2Au", "space_group": "I4/mcm", "property": "orbital make-up of the electronic states", "method": {"name": "r²SCAN, with Löwdin's projections of the states", "program": "our DFT code", "known_error": "In our tests on 61 crystals, our DFT code and VASP agreed within 0.05 eV on a centre and 1 point on a share nine times in ten, but another choice of orbitals often changes a share by 10 to 60% of itself, and typically moves a centre by 0.1 eV, or by 0.3 for an early metal's d and 0.7 for a metal's p."}, "notes": ["Our DFT code projects the states on free atoms' orbitals, made orthogonal by Löwdin's method, and our own script averages over energy, so counts and shares are approximate.", "A shell's centre is the mean energy of the middle 80% of its filled states, over all its element's atoms, and its marks are the means around their 10% and 90% points. Its count includes its share of the bonds, so a formally empty shell has one too.", "Energies are from the Fermi level, and states are counted down to −12 eV, or −17 for Y 4d. A shell may have gaps between its marks, so its centre is a mean and needn't be a level. Weight in a distant band can pull a mark far out, and the centre too.", "Densities of states are of both spins, and are converged to about 5%, except beside narrow peaks and in dips. Those at the Fermi level are averaged over about 0.1 eV, so beside a steep edge they take in its tail.", "The rest of the states lies in shells that aren't named, such as most elements' outer s, or in no orbital, as between the atoms. Most metals' empty p shells aren't projected on, so their neighbours' counts and shares take in part of that weight.", "The d shell of Y is wide enough to take in part of the neighbours' states, so its weight in the filled states and at the Fermi level can be too high.", "These states are calculated without spin–orbit coupling, which would split Au 5d and Ir 5d."], "values": {"filled_shells": {"Y 4d": {"electrons_per_atom": 2.0, "centre_eV": -2.19, "lower_mark_eV": -4.5, "upper_mark_eV": -0.2}, "Ir 5d": {"electrons_per_atom": 8.1, "centre_eV": -2.77, "lower_mark_eV": -3.6, "upper_mark_eV": -1.7}, "Au 5d": {"electrons_per_atom": 9.6, "centre_eV": -4.83, "lower_mark_eV": -5.0, "upper_mark_eV": -4.5}}, "states_at_the_fermi_level_per_eV_per_atom": 0.61, "mean_states_per_eV_per_atom_in_ranges_from_the_fermi_level": {"−1.5 to 0 eV": 0.55, "−0.3 to 0 eV": 0.81, "0 to 0.3 eV": 0.69, "0 to 1.5 eV": 0.99}, "shares_at_the_fermi_level_percent": {"Y 4d": 71, "Ir 5d": 7, "Au 5d": 1, "the rest": 20}, "states_at_the_fermi_level_per_eV_per_atom_of_its_element": {"Y 4d": 0.69, "Ir 5d": 0.18, "Au 5d": 0.06}}, "structure": {"cell": {"a": 7.612, "c": 13.506}, "sites": [["Y", "4c", 0, 0, 0], ["Y", "16l", 0.1644, 0.6644, 0.1379], ["Ir", "8h", 0.3637, 0.8637, 0], ["Au", "4a", 0, 0, 0.25]], "relaxed_in": "r²SCAN", "starting_structure": "a calculated one from the Alexandria database"}, "ground_state": {"method": "r²SCAN", "program": "our DFT code", "energy_above_hull_meV_per_atom": 2, "magnetic_order": "none"}, "notes_on_the_results": {"notes": ["Within 1.5 eV of the Fermi level the density of states, per eV and atom and averaged over about 0.1 eV, is highest (1.33) at +0.80 eV. Within 1.5 eV of the Fermi level it is lowest (0.34) at −1.40 eV."]}, "run_times": {"this_property": ["Our DFT code, r²SCAN single point with density of states (16 atoms, 6×6×6 k-mesh, 10×10×10 k-mesh for the density of states): 43 s on 16 vCPUs (AMD EPYC)."]}}